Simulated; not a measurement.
{"material": "amorphous SiO₂/largely crystalline HfO₂ with an oxide layer of 50% Be and 50% Ti", "family": "dipole layers between amorphous silica and largely crystalline hafnia", "design": {"dopant": "Ti", "codopant": "Be", "share": 50}, "added_cations_1e14_per_cm2": {"Be": 3.63, "Ti": 3.63}, "method": "Learned potentials made this structure. NEP89 quenched the two films, and PET-MAD relaxed them, and then, with every mass set to 25 u, melted the middle of the stack at 5000 K, held it at 3200 K for 4.5 ps, cooled it to 1400 K in 9 ps and then to 100 K, and relaxed it. r²SCAN at 500 eV (PAW, Γ point, dipole correction) then relaxed it for up to 12 steps, towards 0.12 eV/Å. Atoms tagged 0 stayed where the potentials put them, and those tagged 2 moved as one body. The undoped stacks' and crystalline oxides' values were calculated beforehand in the DFT code, with the same PAW files. A threshold shift is the vacuum step of a blank, which is the same stack with a layer of HfO₂, less this stack's.", "check_against_measurements": "This method missed its check: for six elements, differences between mean shifts were 0.32 V off, where 0.25 was allowed and predicting no change gives 0.44. That supports a large change's direction, and not its size. The other quantities are unchecked. No measured shift was compared for Be. Measured with Ti alone, in other stacks: about +0.25 V for 1 nm of its oxide (Maeng et al., Applied Physics Letters 96, 082905, 2010).", "limits": "There is no silicon channel, gate metal or fixed charge, and the layer was put at the interface by hand. The potentials have no explicit long-range electrostatics. PET-MAD's energies favour large dipoles more than r²SCAN's do, so it probably exaggerates differences between layers. The slab's free faces can set its gap. The melt's height is fixed by an assumed volume for each oxide, which the added thickness mostly repeats.", "note": "This is one small glass. Its step scatters from glass to glass by 0.6 to 1.2 V, depending on the layer, so only the mean of many is a prediction. A state's shares are as the DFT code divides it among the atoms, and another division would give other shares.", "zero_of_the_shifts": "The blank only adds HfO₂ to HfO₂, which should shift nothing, yet its vacuum step lies 0.26 ± 0.05 V from that of the stack with no layer, for an unknown cause. So the zero of these shifts is unsure by about that much, and those from the blank were mostly more negative than the measured ones.", "threshold_shift_of_all_cells_V": {"mean": 0.081, "standard_error": 0.068, "cells": 128, "mean_from_the_stack_with_no_layer": 0.345}, "r2SCAN": {"vacuum_step_hafnia_less_silica_eV": -1.091, "slab_gap_eV": 3.572, "highest_filled_state_shares": {"O": 0.95, "Si": 0.01, "Hf": 0.02, "Be": 0.01, "Ti": 0.0}, "lowest_empty_state_shares": {"O": 0.2, "Si": 0.0, "Hf": 0.04, "Be": 0.0, "Ti": 0.76}, "threshold_shift_V": -0.554, "largest_force_left_eV_per_angstrom": 0.074, "dopants": {"Be": {"effective_coordination_number": 3.32, "oxygen_bond_angstrom": 1.592, "share_of_its_oxygens_on_Si": 0.33, "share_of_its_oxygens_on_Hf": 0.67}, "Ti": {"effective_coordination_number": 4.33, "oxygen_bond_angstrom": 1.862, "share_of_its_oxygens_on_Si": 0.19, "share_of_its_oxygens_on_Hf": 0.75}}, "Si_O_Si_bridges": 44, "oxygens_on_one_Si": 8, "O_O_bonds": 0}, "structure_from_the_learned_potentials": {"cell_angstrom": [10.5, 10.5, 28.0], "elements": "O Si Si O O Si Si O O Si O O Si O O O O O Si O O O O O O O O O Si O O Si O O O Si Si O O O Si O O O Si O O Si O O Si Si Si O Si O O O O Si O O Si Si Si O Si Si O O O O O O Hf O Hf Hf O O O O Hf Hf O Hf O O O O O O Hf Hf O O Hf Hf O O Hf O O Hf Hf O O O O Hf Hf O O Hf O O Hf O O O O O Hf O O Hf O Hf O Hf O O O O Hf O O O Hf O O O O Hf O Be O O Ti O Ti O O Ti Be O Be Ti O O O O Be O", "tags": "01110100000101101000111101010101000000001111011110100011100101011101100111221122212122111222121122112212222111121121112212121211122222121122112111111111111111111111", "positions_angstrom": [[0.079, 10.281, 7.651], [8.062, 3.603, 11.488], [6.609, 3.467, 14.222], [1.84, 3.482, 9.704], [1.404, 2.57, 7.447], [6.215, 3.58, 8.993], [5.028, 10.358, 7.015], [2.867, 2.865, 5.337], [10.083, 4.404, 7.671], [9.795, 4.608, 6.059], [2.537, 8.238, 8.42], [7.273, 4.035, 12.824], [1.362, 2.436, 5.826], [9.011, 10.048, 12.036], [4.742, 10.174, 11.089], [9.0, 10.304, 5.492], [9.021, 7.385, 11.375], [5.268, 10.115, 8.595], [1.043, 3.939, 8.247], [8.203, 4.44, 5.708], [9.0, 9.143, 9.401], [3.794, 5.578, 9.661], [0.518, 1.311, 12.499], [1.119, 8.699, 10.418], [4.459, 1.349, 6.712], [2.459, 10.16, 12.11], [0.972, 0.906, 5.435], [5.234, 7.762, 9.653], [0.024, 10.211, 6.014], [4.758, 3.0, 9.599], [4.045, 9.175, 6.482], [3.404, 0.558, 11.214], [6.815, 3.069, 7.491], [0.403, 8.743, 5.492], [2.076, 5.134, 7.852], [9.358, 0.05, 8.703], [3.682, 5.298, 8.074], [0.218, 3.483, 5.299], [10.279, 6.094, 5.61], [7.656, 1.917, 5.372], [5.266, 6.194, 10.042], [6.93, 7.298, 15.634], [7.548, 2.361, 15.045], [2.928, 1.061, 9.729], [0.621, 7.326, 6.233], [6.201, 5.237, 9.08], [8.715, 2.197, 11.946], [5.551, 9.31, 9.99], [6.954, 9.163, 10.799], [2.228, 7.192, 6.022], [1.805, 8.689, 11.92], [4.264, 2.882, 6.183], [7.805, 0.562, 6.237], [8.265, 0.832, 7.782], [9.756, 1.053, 11.571], [7.241, 3.147, 10.154], [5.471, 6.026, 11.619], [6.435, 10.212, 6.233], [4.238, 3.925, 7.441], [10.048, 6.056, 11.302], [4.31, 6.599, 7.321], [0.59, 6.304, 10.028], [3.308, 7.849, 7.031], [3.216, 2.645, 10.071], [1.132, 7.638, 9.158], [9.88, 0.968, 9.952], [7.058, 3.302, 5.92], [8.516, 8.84, 10.924], [2.96, 7.564, 12.104], [5.545, 3.432, 5.304], [0.199, 7.421, 7.817], [9.089, 4.767, 10.993], [9.77, 7.244, 18.897], [1.518, 1.556, 16.534], [4.184, 3.785, 21.175], [0.302, 3.788, 22.65], [5.366, 8.94, 18.389], [3.013, 6.798, 16.602], [5.599, 5.54, 20.692], [3.07, 5.535, 20.887], [2.744, 0.284, 22.698], [9.257, 5.351, 17.054], [6.848, 2.034, 22.276], [0.267, 5.311, 18.538], [8.321, 5.536, 20.888], [6.848, 9.034, 22.276], [1.786, 10.142, 14.997], [1.555, 0.083, 18.458], [9.481, 1.958, 16.87], [7.993, 7.284, 22.699], [5.553, 3.788, 22.648], [5.597, 2.038, 20.69], [1.408, 4.847, 14.129], [1.599, 9.033, 22.277], [9.593, 0.262, 14.682], [2.552, 4.846, 15.899], [1.598, 5.534, 22.278], [4.185, 7.286, 21.177], [1.864, 6.352, 18.068], [0.047, 3.487, 14.647], [1.598, 2.034, 22.276], [0.303, 0.288, 22.649], [4.152, 2.29, 16.977], [9.436, 3.785, 21.176], [9.435, 7.287, 21.176], [0.302, 7.29, 22.652], [0.348, 2.039, 20.692], [9.65, 3.624, 19.048], [9.599, 0.365, 19.125], [8.454, 7.28, 16.943], [5.617, 5.634, 18.62], [3.071, 9.034, 20.888], [0.343, 5.734, 12.658], [8.105, 3.539, 16.774], [7.994, 0.284, 22.698], [6.402, 9.627, 16.752], [8.03, 0.421, 16.201], [4.442, 3.913, 19.108], [2.743, 7.282, 22.7], [3.07, 2.037, 20.887], [1.153, 8.648, 16.878], [8.32, 9.036, 20.888], [0.679, 1.588, 14.506], [2.744, 3.784, 22.701], [4.356, 7.293, 19.076], [9.434, 0.286, 21.174], [4.737, 0.297, 18.986], [5.442, 2.215, 18.517], [7.063, 1.698, 17.489], [4.184, 0.286, 21.175], [5.552, 0.289, 22.648], [0.35, 5.54, 20.693], [8.321, 2.036, 20.886], [5.552, 7.288, 22.651], [0.031, 9.176, 18.575], [0.349, 9.038, 20.692], [4.77, 6.563, 14.368], [6.879, 7.302, 18.355], [6.849, 5.534, 22.277], [5.599, 9.038, 20.693], [4.854, 5.977, 16.799], [1.506, 3.615, 18.015], [7.994, 3.784, 22.7], [0.317, 1.943, 18.41], [3.758, 8.881, 16.982], [8.641, 10.057, 13.698], [5.118, 3.049, 13.91], [9.663, 7.643, 15.286], [4.075, 6.268, 12.805], [2.484, 2.734, 14.425], [2.316, 10.113, 16.761], [6.833, 4.08, 18.193], [0.643, 8.573, 13.023], [2.655, 3.082, 16.483], [6.646, 8.797, 15.422], [7.375, 9.784, 14.494], [5.874, 6.084, 15.469], [0.686, 8.392, 14.855], [1.841, 6.927, 14.873], [6.785, 4.658, 15.38], [3.463, 2.189, 11.733], [3.103, 4.683, 12.961], [3.688, 3.138, 13.38], [8.98, 9.29, 17.211]]}, "structure_after_r2SCAN": {"cell_angstrom": [10.5, 10.5, 28.0], "elements": "O Si Si O O Si Si O O Si O O Si O O O O O Si O O O O O O O O O Si O O Si O O O Si Si O O O Si O O O Si O O Si O O Si Si Si O Si O O O O Si O O Si Si Si O Si Si O O O O O O Hf O Hf Hf O O O O Hf Hf O Hf O O O O O O Hf Hf O O Hf Hf O O Hf O O Hf Hf O O O O Hf Hf O O Hf O O Hf O O O O O Hf O O Hf O Hf O Hf O O O O Hf O O O Hf O O O O Hf O Be O O Ti O Ti O O Ti Be O Be Ti O O O O Be O", "tags": "01110100000101101000111101010101000000001111011110100011100101011101100111221122212122111222121122112212222111121121112212121211122222121122112111111111111111111111", "positions_angstrom": [[0.079, 10.281, 7.651], [8.028, 3.552, 11.386], [6.453, 3.461, 14.024], [1.806, 3.48, 9.702], [1.404, 2.57, 7.447], [6.177, 3.55, 8.968], [5.028, 10.358, 7.015], [2.867, 2.865, 5.337], [10.083, 4.404, 7.671], [9.795, 4.608, 6.059], [2.537, 8.238, 8.42], [7.173, 4.021, 12.655], [1.362, 2.436, 5.826], [8.962, 10.013, 11.903], [4.675, 10.138, 11.062], [9.0, 10.304, 5.492], [8.919, 7.328, 11.233], [5.268, 10.115, 8.595], [1.043, 3.939, 8.247], [8.203, 4.44, 5.708], [8.907, 9.138, 9.312], [3.802, 5.572, 9.656], [0.464, 1.305, 12.473], [1.003, 8.78, 10.294], [4.459, 1.349, 6.712], [2.374, 10.143, 12.034], [0.972, 0.906, 5.435], [5.234, 7.745, 9.583], [0.024, 10.211, 6.014], [4.714, 2.986, 9.578], [4.045, 9.175, 6.482], [3.336, 0.524, 11.15], [6.815, 3.069, 7.491], [0.403, 8.743, 5.492], [2.076, 5.134, 7.852], [9.358, 0.05, 8.703], [3.682, 5.298, 8.074], [0.218, 3.483, 5.299], [10.279, 6.094, 5.61], [7.656, 1.917, 5.372], [5.281, 6.19, 10.01], [6.703, 7.286, 15.306], [7.368, 2.327, 14.827], [2.9, 1.035, 9.653], [0.621, 7.326, 6.233], [6.204, 5.206, 9.073], [8.665, 2.161, 11.9], [5.51, 9.288, 9.974], [6.895, 9.137, 10.789], [2.228, 7.192, 6.022], [1.707, 8.696, 11.779], [4.264, 2.882, 6.183], [7.805, 0.562, 6.237], [8.265, 0.832, 7.782], [9.726, 1.028, 11.536], [7.21, 3.044, 10.08], [5.452, 6.049, 11.587], [6.435, 10.212, 6.233], [4.238, 3.925, 7.441], [9.961, 6.024, 11.187], [4.31, 6.599, 7.321], [0.589, 6.317, 10.004], [3.308, 7.849, 7.031], [3.172, 2.616, 10.024], [1.122, 7.645, 9.131], [9.896, 0.966, 9.925], [7.058, 3.302, 5.92], [8.454, 8.802, 10.826], [2.839, 7.546, 11.86], [5.545, 3.432, 5.304], [0.199, 7.421, 7.817], [9.046, 4.708, 10.842], [9.53, 7.186, 18.551], [1.47, 1.518, 16.362], [3.921, 3.723, 20.796], [0.039, 3.726, 22.27], [5.162, 8.887, 18.053], [2.849, 6.781, 16.381], [5.336, 5.478, 20.313], [2.807, 5.473, 20.508], [2.481, 0.222, 22.319], [9.071, 5.324, 16.712], [6.585, 1.972, 21.896], [0.051, 5.255, 18.194], [8.058, 5.473, 20.508], [6.586, 8.971, 21.896], [1.55, 10.125, 14.802], [1.341, 0.006, 18.197], [9.433, 1.852, 16.445], [7.73, 7.221, 22.32], [5.29, 3.726, 22.268], [5.334, 1.976, 20.311], [1.281, 4.804, 13.969], [1.336, 8.97, 21.898], [9.395, 0.19, 14.452], [2.455, 4.824, 15.7], [1.336, 5.472, 21.899], [3.922, 7.223, 20.797], [1.626, 6.31, 17.785], [-0.137, 3.536, 14.534], [1.335, 1.972, 21.896], [0.04, 0.226, 22.27], [4.107, 2.232, 16.574], [9.173, 3.723, 20.796], [9.172, 7.224, 20.796], [0.039, 7.227, 22.272], [0.085, 1.977, 20.313], [9.368, 3.529, 18.61], [9.367, 0.318, 18.751], [8.235, 7.224, 16.598], [5.448, 5.566, 18.274], [2.808, 8.972, 20.508], [0.2, 5.711, 12.558], [8.013, 3.478, 16.544], [7.731, 0.222, 22.319], [6.183, 9.604, 16.436], [7.826, 0.36, 15.911], [4.214, 3.839, 18.715], [2.48, 7.22, 22.321], [2.807, 1.974, 20.507], [1.005, 8.578, 16.623], [8.057, 8.973, 20.508], [0.404, 1.606, 14.496], [2.482, 3.722, 22.322], [4.108, 7.229, 18.682], [9.171, 0.224, 20.795], [4.502, 0.249, 18.613], [5.299, 2.164, 18.17], [7.015, 1.633, 17.29], [3.921, 0.224, 20.795], [5.289, 0.227, 22.269], [0.087, 5.477, 20.314], [8.058, 1.974, 20.506], [5.289, 7.226, 22.272], [-0.2, 9.109, 18.23], [0.086, 8.976, 20.312], [4.504, 6.572, 14.164], [6.672, 7.248, 18.034], [6.586, 5.472, 21.898], [5.336, 8.976, 20.313], [4.686, 5.926, 16.495], [1.302, 3.575, 17.748], [7.732, 3.722, 22.321], [0.159, 1.868, 18.101], [3.592, 8.836, 16.635], [8.464, 9.999, 13.47], [4.958, 3.069, 13.702], [9.456, 7.602, 14.977], [3.902, 6.218, 12.589], [2.293, 2.732, 14.267], [2.161, 10.078, 16.515], [6.646, 4.008, 17.893], [0.519, 8.522, 12.826], [2.579, 3.074, 16.264], [6.412, 8.779, 15.1], [7.16, 9.745, 14.18], [5.678, 6.057, 15.192], [0.501, 8.341, 14.644], [1.653, 6.873, 14.673], [6.631, 4.651, 15.163], [3.38, 2.148, 11.669], [2.938, 4.63, 12.73], [3.514, 3.107, 13.197], [8.761, 9.214, 16.881]]}, "run_times": ["melt and quench of 2 cells with the learned potential PET-MAD, 64 runs (164 atoms): 2,217 to 6,527 s each on 4 vCPUs (AMD EPYC, Intel Xeon).", "r²SCAN relaxation, 128 runs (164 atoms): 104 to 839 s each on 16 vCPUs (AMD EPYC, Intel Xeon).", "HSE06 single point, 4 runs (164 atoms): 380 to 562 s each on 16 vCPUs (AMD EPYC)."]}